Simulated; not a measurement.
{"formula": "VW2Mo5", "space_group": "I4/mmm", "property": "surface energy and work function", "of": {"face": "(1 1 0)", "terminations": ["W2Mo2, with VMo3 at 2.22 Å beneath it as cut", "VMo3, with W2Mo2 at 2.22 Å beneath it as cut"]}, "method": {"name": "r²SCAN on a slab", "program": "dft", "known_error": "In our r²SCAN tests, work functions were 0.2 eV too low on average and up to 0.7 (37 faces of 16 crystals), and five elements' mean surface energies within 21% of measurement; compounds' are untested."}, "notes": ["The surface stress is rough: in our test on one face of a metal, it went from 0.8 to 1.9 N/m with the mesh and the thickness.", "The cut breaks 21.6 Mo–Mo (2.72 to 3.14 Å), 21.6 W–Mo (2.72 to 3.14 Å), 7.2 V–Mo (2.72 Å) and 7.2 V–W (3.14 Å) bonds per nm², for the two new faces together.", "The slab's two sides differ, so its energy and stress are their means, and any pair of numbers is in the order of the terminations.", "The slab is bare and stoichiometric. A learned potential (PET-OMat) chose its cut and starting positions, from which r²SCAN relaxed it, with its middle held. A reconstruction may have been missed, and no other thickness was tried.", "The values leave out spin–orbit coupling."], "structure": {"cell": {"a": 6.274, "c": 6.27}, "sites": [["V", "2a", 0, 0, 0], ["W", "4c", 0, 0.5, 0], ["Mo", "2b", 0, 0, 0.5], ["Mo", "8f", 0.25, 0.25, 0.25]], "relaxed_in": "r²SCAN", "starting_structure": "a calculated one from the Alexandria database", "slab": {"atoms": 24, "thickness_A": 13.3, "surface_cell": {"a": 5.43, "b": 5.43, "gamma": 109.5}}}, "values": {"mean_surface_energy_J_per_m2": 3.16, "work_function_eV": [4.71, 4.54], "mean_tensile_surface_stress_averaged_over_directions_N_per_m": 3.2, "outer_atoms_move_out_from_slab_middle_A": [{"W": -0.1, "Mo": -0.06}, {"V": -0.17, "Mo": -0.07}]}, "ground_state": {"method": "r²SCAN", "program": "dft", "energy_above_hull_meV_per_atom": 7, "magnetic_order": "none"}, "run_times": {"this_property": ["The learned potential PET-OMat, first guess at the structure, which DFT may not use (8 atoms): 9 s on 4 vCPUs (AMD EPYC).", "The learned potential PET-OMat, screening and relaxations of candidate slabs, 3 runs (at most 112 atoms): from 21 s (1 face) to 1.8 min (12 faces) on 16 vCPUs, summing to 2.9 min.", "r²SCAN relaxation in a fixed cell, 4 runs (cell with vacuum): from 39 s (32 atoms, 36 k-points, 6 steps) to 72 s (24 atoms, 49 k-points, 5 steps) on 16 vCPUs, summing to 3.4 min.", "r²SCAN single point, 4 runs (cell with vacuum): from 26 s (24 atoms, 100 k-points) to 85 s (32 atoms, 81 k-points) on 16 vCPUs, summing to 4.2 min.", "r²SCAN single point, 3 runs (8 atoms): from 62 s (1,500 k-points) to 2.0 min (1,701 k-points) on 4 vCPUs (Intel Xeon), summing to 4.1 min.", "Together these used 3.1 vCPU-hours.", "These runs were for 4 cuts of its faces together."]}}